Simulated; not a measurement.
{"formula": "Y4RhGa3", "space_group": "Pmm2", "property": "relaxed structure and formation energy", "method": {"name": "r²SCAN", "program": "dft", "known_error": "On alloys and other crystals with few anions or none in our tests, it missed measured formation enthalpies by 0.05 eV per atom and volumes by 1.5% on average. Its competing phases and elements may have used any of our builds. Put on one zero, their energies agreed within 0.13 meV per atom in nine of ten, but about one magnetic run in fifty ended in another state."}, "notes": ["A learned potential took the relaxation's first steps, and DFT finished it. No distortion of lower symmetry was looked for, except any that an order of spins or orbitals brings, so the crystal may be unstable against one.", "The hull is built from a list of measured and predicted phases of these elements, in the same method. Most of those were relaxed by a learned potential and then loosely by DFT, which in a few left the potential's cell as it was.", "In our tests the cohesive energies of 22 transition metals missed by 0.4 eV per atom on average, and a compound carries its elements' errors in proportion.", "The states at the Fermi level are averaged over about 0.1 eV.", "A label such as Y1 counts that element's sites, in the structure's order.", "The formation energy is relative to hcp Y (ferromagnetic in r²SCAN, unlike the real metal; the moments lower that metal by about 40 meV per Y atom), fcc Rh and α-Ga.", "Our list of phases has no other structure of this formula, so none was compared."], "caution": "Some of these results are doubtful; see the notes after them.", "structure": {"cell": {"a": 4.134, "b": 4.195, "c": 10.704}, "sites": [["Y", "1a", 0, 0, 0], ["Y", "1b", 0, 0.5, 0.4831], ["Y", "1c", 0.5, 0, 0.7064], ["Y", "1d", 0.5, 0.5, 0.2109], ["Rh", "1a", 0, 0, 0.2744], ["Ga", "1b", 0, 0.5, 0.7744], ["Ga", "1c", 0.5, 0, 0.4195], ["Ga", "1d", 0.5, 0.5, 0.922]], "relaxed_in": "r²SCAN", "before_relaxation": {"source": "a calculated one from the Alexandria database", "space_group": "Pmm2", "cell": {"a": 4.177, "b": 4.181, "c": 10.725}, "sites": [["Y", "1a", 0, 0, 0], ["Y", "1b", 0, 0.5, 0.4815], ["Y", "1c", 0.5, 0, 0.7037], ["Y", "1d", 0.5, 0.5, 0.2095], ["Rh", "1a", 0, 0, 0.2721], ["Ga", "1b", 0, 0.5, 0.7721], ["Ga", "1c", 0.5, 0, 0.4206], ["Ga", "1d", 0.5, 0.5, 0.9219]]}}, "values": {"formation_energy_eV_per_atom": -0.752, "energy_above_hull_meV_per_atom": 39, "cohesive_energy_eV_per_atom": 4.56, "band_gap_eV": 0.0, "states_at_fermi_level_per_eV_per_atom": 0.87, "unenhanced_sommerfeld_coefficient_mJ_per_K2_per_mol_of_atoms": 2.04, "density_g_per_cm3": 5.97, "volume_Å3_per_atom": 23.2, "magnetic_order": "ferromagnetic", "kind_of_order_is_decided_in_this_method": false, "net_moment_μB_per_formula_unit": 0.77, "dimensions_of_bonding": 3, "is_polar": true, "nearest_neighbours_Å": {"Rh–Ga": 2.59, "Ga–Ga": 2.6, "Y–Rh": 2.94, "Y–Ga": 3.02}, "neighbours": {"Y1": "1 Rh at 2.94 Å, 6 Ga (4 at 3.06 and 2 at 3.20 Å) and 6 Y (4 at 3.71 and 2 at 3.76 Å)", "Y2": "5 Ga (4 at 3.02 and 1 at 3.12 Å), 2 Rh at 3.06 Å and 6 Y (2 at 3.57 and 4 at 3.79 Å)", "Y3": "7 Ga (4 at 3.03, 1 at 3.07 and 2 at 3.12 Å) and 6 Y (2 at 3.76 and 4 at 3.79 Å)", "Y4": "4 Rh at 3.02 Å, 3 Ga (2 at 3.06 and 1 at 3.09 Å) and 6 Y (2 at 3.57 and 4 at 3.71 Å)", "Rh": "2 Ga at 2.59 Å (106° apart) and 7 Y (1 at 2.94, 4 at 3.02 and 2 at 3.06 Å)", "Ga1 and Ga3": "2 Ga at 2.60 Å (105° apart) and 7 Y at 3.03 to 3.20 Å", "Ga2": "2 Rh at 2.59 Å (106° apart) and 7 Y (4 at 3.02, 2 at 3.06 and 1 at 3.07 Å)"}, "lowest_mixture_of_other_formulas": [{"formula": "YGa", "space_group": "Cmcm", "share_of_atoms": 0.75, "formation_energy_eV_per_atom": -0.764, "structure_is_from": "the Materials Project"}, {"formula": "YRh", "space_group": "Pm-3m", "share_of_atoms": 0.25, "formation_energy_eV_per_atom": -0.874, "structure_is_from": "the Materials Project"}], "energy_above_that_mixture_meV_per_atom": 39}, "notes_on_the_results": {"notes": ["The relaxed crystal is itself among the listed phases, one from Alexandria.", "The magnetic order is undecided, since the lowest states are too close to rank with confidence. DFT often gives a metal weak moments that the real one lacks, so this one's may not be real."]}, "run_times": {"relaxation_and_ground_state": ["The learned potential PET-MAD, first guess at the structure, which DFT may not use (8 atoms): 10 s on 4 vCPUs (AMD EPYC).", "r²SCAN single point, 9 runs (8 atoms): from 15 s (196 k-points, light settings) to 52 s (196 k-points, spin-polarised, light settings) on 4 vCPUs (AMD EPYC), summing to 5.4 min.", "r²SCAN single point (8 atoms, 486 k-points, spin-polarised): 38 s on 16 vCPUs (AMD EPYC).", "r²SCAN relaxation (8 atoms, 196 k-points, spin-polarised, 6 steps): 37 s on 16 vCPUs (AMD EPYC).", "r²SCAN single point with band energies (8 atoms, 486 k-points, bands at 240 k-points, spin-polarised): 48 s on 16 vCPUs (AMD EPYC).", "Together these used 55 vCPU-minutes."]}}